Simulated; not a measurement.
{"material": "amorphous SiO₂/largely crystalline HfO₂ with an oxide layer of 75% Tl and 25% Ti", "family": "dipole layers between amorphous silica and largely crystalline hafnia", "design": {"dopant": "Tl", "codopant": "Ti", "share": 25}, "added_cations_1e14_per_cm2": {"Ti": 1.81, "Tl": 5.44}, "method": "Learned potentials made this structure. NEP89 quenched the two films, and PET-MAD relaxed them, and then, with every mass set to 25 u, melted the middle of the stack at 5000 K, held it at 3200 K for 4.5 ps, cooled it to 1400 K in 9 ps and then to 100 K, and relaxed it. r²SCAN at 500 eV (PAW, Γ point, dipole correction) then relaxed it for up to 12 steps, towards 0.12 eV/Å. Atoms tagged 0 stayed where the potentials put them, and those tagged 2 moved as one body. The undoped stacks' and crystalline oxides' values were calculated beforehand in the DFT code, with the same PAW files. A threshold shift is the vacuum step of a blank, which is the same stack with a layer of HfO₂, less this stack's.", "check_against_measurements": "This method missed its check: for six elements, differences between mean shifts were 0.32 V off, where 0.25 was allowed and predicting no change gives 0.44. That supports a large change's direction, and not its size. The other quantities are unchecked. Measured with Ti alone, in other stacks: about +0.25 V for 1 nm of its oxide (Maeng et al., Applied Physics Letters 96, 082905, 2010). No measured shift was compared for Tl.", "limits": "There is no silicon channel, gate metal or fixed charge, and the layer was put at the interface by hand. The potentials have no explicit long-range electrostatics. PET-MAD's energies favour large dipoles more than r²SCAN's do, so it probably exaggerates differences between layers. The slab's free faces can set its gap. The melt's height is fixed by an assumed volume for each oxide, which the added thickness mostly repeats.", "note": "This is one small glass. Its step scatters from glass to glass by 0.6 to 1.2 V, depending on the layer, so only the mean of many is a prediction. A state's shares are as the DFT code divides it among the atoms, and another division would give other shares.", "zero_of_the_shifts": "The blank only adds HfO₂ to HfO₂, which should shift nothing, yet its vacuum step lies 0.26 ± 0.05 V from that of the stack with no layer, for an unknown cause. So the zero of these shifts is unsure by about that much, and those from the blank were mostly more negative than the measured ones.", "threshold_shift_of_all_cells_V": {"mean": -0.962, "standard_error": 0.072, "cells": 125, "mean_from_the_stack_with_no_layer": -0.69}, "r2SCAN": {"vacuum_step_hafnia_less_silica_eV": 0.469, "slab_gap_eV": 3.362, "highest_filled_state_shares": {"O": 0.66, "Si": 0.0, "Hf": 0.03, "Ti": 0.01, "Tl": 0.3}, "lowest_empty_state_shares": {"O": 0.27, "Si": 0.01, "Hf": 0.03, "Ti": 0.16, "Tl": 0.53}, "threshold_shift_V": -2.26, "largest_force_left_eV_per_angstrom": 0.131, "dopants": {"Ti": {"effective_coordination_number": 4.56, "oxygen_bond_angstrom": 1.888, "share_of_its_oxygens_on_Si": 0.0, "share_of_its_oxygens_on_Hf": 0.89}, "Tl": {"effective_coordination_number": 2.36, "oxygen_bond_angstrom": 2.478, "share_of_its_oxygens_on_Si": 0.0, "share_of_its_oxygens_on_Hf": 0.92}}, "Si_O_Si_bridges": 48, "oxygens_on_one_Si": 0, "O_O_bonds": 0}, "structure_from_the_learned_potentials": {"cell_angstrom": [10.5, 10.5, 29.0], "elements": "O O Si O Si O Si O O O O Si O Si O O Si O O O O O O Si O O O O Si O O O Si Si Si O O Si O O Si O Si O O Si Si O O Si O Si Si O Si Si O O O O O O O O O O O Si O O Si Si Hf O O Hf O Hf Hf O O O O O O Hf O Hf O O O O O Hf Hf O Hf Hf O O Hf Hf O O Hf Hf Hf O O Hf O Hf O O O O O O Hf Hf O O O Hf O Hf O O O O O O O O O O O O Hf O O O Hf Hf O Ti Tl Tl Tl Tl O O Tl Tl O Ti O O O", "tags": "111000110001001010101111110011110111101001001100010100001011100110110101222222112212222211212222122111211211212111222212121211211121111121121121111111111111111", "positions_angstrom": [[7.044, 2.655, 10.341], [3.481, 5.543, 9.885], [0.61, 6.224, 10.814], [10.055, 2.446, 8.929], [4.059, 4.326, 5.979], [10.076, 6.903, 7.771], [3.428, 6.14, 11.382], [7.997, 1.348, 12.375], [9.13, 8.247, 5.892], [6.52, 6.773, 7.734], [8.006, 0.011, 5.824], [4.382, 8.822, 10.569], [5.602, 4.932, 5.913], [1.937, 6.441, 5.671], [1.177, 7.305, 9.731], [5.473, 0.71, 6.562], [6.35, 5.397, 11.875], [7.048, 4.171, 7.966], [7.298, 6.696, 12.16], [9.766, 10.467, 7.677], [8.958, 0.371, 10.123], [5.622, 8.063, 9.907], [3.584, 9.518, 9.335], [3.032, 0.545, 9.278], [4.846, 3.442, 9.285], [9.856, 6.923, 11.58], [3.003, 5.303, 5.133], [2.064, 6.485, 7.297], [8.961, 0.175, 11.714], [5.386, 1.863, 12.429], [2.084, 3.382, 9.284], [4.744, 5.593, 12.205], [3.913, 1.186, 6.406], [8.389, 7.631, 11.365], [6.396, 3.83, 9.404], [4.759, 9.91, 11.732], [1.859, 5.875, 11.844], [9.46, 9.825, 6.187], [6.521, 5.189, 10.278], [7.665, 1.368, 8.019], [1.809, 9.397, 5.929], [8.096, 7.755, 9.763], [6.841, 5.403, 6.911], [6.835, 9.361, 7.938], [8.429, 9.151, 12.02], [0.575, 3.314, 9.875], [6.793, 7.977, 8.793], [0.389, 10.054, 5.404], [3.007, 0.001, 5.696], [4.215, 0.94, 11.796], [3.948, 2.685, 5.687], [3.455, 4.198, 9.0], [1.074, 7.456, 8.132], [0.328, 6.162, 5.366], [9.141, 1.09, 8.694], [9.542, 6.713, 6.244], [2.676, 1.015, 12.427], [3.537, 4.511, 7.46], [4.004, 1.377, 10.268], [2.82, 0.935, 18.081], [0.075, 4.842, 10.127], [3.166, 1.264, 7.851], [1.465, 8.93, 7.492], [0.712, 2.607, 11.343], [3.509, 7.746, 11.371], [2.218, 7.992, 5.167], [0.019, 0.294, 12.241], [6.853, 2.452, 11.95], [8.254, 5.712, 6.131], [1.579, 0.53, 10.036], [6.946, 0.243, 7.068], [1.268, 1.092, 11.552], [9.845, 8.777, 23.429], [2.841, 2.28, 21.86], [8.09, 4.684, 23.856], [8.094, 0.869, 22.341], [9.839, 2.282, 21.858], [4.592, 0.869, 22.344], [4.773, 4.985, 18.626], [3.48, 3.577, 17.8], [2.842, 7.527, 21.844], [1.093, 9.921, 23.861], [8.082, 1.392, 20.117], [8.096, 9.926, 23.862], [9.843, 5.0, 22.041], [6.344, 8.778, 23.433], [6.342, 10.254, 22.052], [1.095, 6.115, 22.324], [6.398, 3.704, 18.378], [0.99, 9.609, 16.392], [4.59, 9.925, 23.867], [1.011, 8.839, 19.943], [9.848, 7.528, 21.841], [2.844, 3.533, 23.442], [6.342, 3.536, 23.437], [8.091, 2.24, 23.813], [2.939, 2.432, 19.554], [9.841, 3.534, 23.44], [9.844, 10.254, 22.045], [9.627, 7.712, 15.21], [4.463, 10.132, 18.248], [5.706, 7.545, 16.556], [4.594, 2.238, 23.817], [6.283, 0.831, 18.233], [6.495, 7.682, 19.736], [1.093, 0.868, 22.34], [10.018, 2.354, 19.756], [0.948, 6.314, 20.225], [1.093, 7.479, 23.8], [9.79, 7.703, 19.731], [1.093, 4.678, 23.857], [2.634, 5.159, 16.385], [1.629, 6.832, 15.799], [2.726, 8.888, 18.214], [6.343, 5.001, 22.036], [8.096, 7.485, 23.795], [6.338, 2.28, 21.857], [2.845, 4.998, 22.043], [2.784, 7.558, 19.704], [8.094, 6.118, 22.322], [4.572, 5.805, 16.484], [4.594, 4.682, 23.858], [8.145, 6.486, 20.22], [2.843, 8.776, 23.432], [1.159, 1.076, 20.141], [8.11, 10.316, 18.561], [1.089, 2.235, 23.814], [4.641, 6.338, 20.212], [6.294, 6.383, 18.202], [8.106, 9.089, 20.108], [6.345, 7.531, 21.843], [2.728, 5.971, 18.439], [9.451, 4.098, 18.98], [1.271, 3.565, 19.744], [9.846, 1.061, 18.217], [2.819, 3.842, 14.954], [4.597, 7.484, 23.795], [9.706, 9.032, 18.063], [6.163, 2.273, 19.707], [2.843, 10.252, 22.048], [4.55, 3.574, 20.12], [4.521, 1.034, 20.116], [4.594, 6.117, 22.323], [1.103, 10.19, 18.403], [10.238, 6.624, 17.992], [0.238, 7.908, 16.521], [2.785, 9.034, 14.73], [7.99, 9.46, 14.993], [1.155, 2.197, 15.535], [4.958, 2.934, 15.531], [6.78, 7.508, 15.047], [4.643, 9.261, 16.438], [8.094, 4.731, 16.975], [10.235, 5.552, 14.305], [6.886, 3.984, 12.581], [0.556, 5.015, 18.704], [6.806, 8.812, 17.912], [4.703, 8.772, 19.691], [0.869, 4.346, 17.046]]}, "structure_after_r2SCAN": {"cell_angstrom": [10.5, 10.5, 29.0], "elements": "O O Si O Si O Si O O O O Si O Si O O Si O O O O O O Si O O O O Si O O O Si Si Si O O Si O O Si O Si O O Si Si O O Si O Si Si O Si Si O O O O O O O O O O O Si O O Si Si Hf O O Hf O Hf Hf O O O O O O Hf O Hf O O O O O Hf Hf O Hf Hf O O Hf Hf O O Hf Hf Hf O O Hf O Hf O O O O O O Hf Hf O O O Hf O Hf O O O O O O O O O O O O Hf O O O Hf Hf O Ti Tl Tl Tl Tl O O Tl Tl O Ti O O O", "tags": "111000110001001010101111110011110111101001001100010100001011100110110101222222112212222211212222122111211211212111222212121211211121111121121121111111111111111", "positions_angstrom": [[7.044, 2.667, 10.345], [3.46, 5.578, 9.851], [0.594, 6.216, 10.819], [10.055, 2.446, 8.929], [4.059, 4.326, 5.979], [10.076, 6.903, 7.771], [3.409, 6.154, 11.362], [8.004, 1.357, 12.373], [9.13, 8.247, 5.892], [6.52, 6.773, 7.734], [8.006, 0.011, 5.824], [4.381, 8.822, 10.552], [5.602, 4.932, 5.913], [1.937, 6.441, 5.671], [1.158, 7.302, 9.726], [5.473, 0.71, 6.562], [6.328, 5.411, 11.939], [7.048, 4.171, 7.966], [7.265, 6.746, 12.172], [9.766, 10.467, 7.677], [8.944, 0.375, 10.117], [5.604, 8.047, 9.877], [3.588, 9.531, 9.32], [3.033, 0.556, 9.288], [4.851, 3.472, 9.298], [9.832, 6.903, 11.568], [3.003, 5.303, 5.133], [2.064, 6.485, 7.297], [8.953, 0.176, 11.711], [5.388, 1.869, 12.413], [2.086, 3.389, 9.269], [4.705, 5.582, 12.175], [3.913, 1.186, 6.406], [8.385, 7.635, 11.355], [6.404, 3.863, 9.432], [4.815, 9.911, 11.684], [1.85, 5.86, 11.825], [9.46, 9.825, 6.187], [6.529, 5.208, 10.323], [7.665, 1.368, 8.019], [1.809, 9.397, 5.929], [8.095, 7.756, 9.751], [6.841, 5.403, 6.911], [6.835, 9.361, 7.938], [8.434, 9.15, 11.994], [0.582, 3.309, 9.88], [6.793, 7.977, 8.793], [0.389, 10.054, 5.404], [3.007, 0.001, 5.696], [4.233, 0.928, 11.789], [3.948, 2.685, 5.687], [3.455, 4.212, 9.007], [1.074, 7.456, 8.132], [0.328, 6.162, 5.366], [9.141, 1.09, 8.694], [9.542, 6.713, 6.244], [2.694, 0.946, 12.396], [3.537, 4.511, 7.46], [4.012, 1.388, 10.263], [2.112, -0.402, 18.041], [0.07, 4.835, 10.117], [3.166, 1.264, 7.851], [1.465, 8.93, 7.492], [0.742, 2.602, 11.34], [3.488, 7.758, 11.343], [2.218, 7.992, 5.167], [0.016, 0.286, 12.218], [6.851, 2.461, 11.959], [8.254, 5.712, 6.131], [1.573, 0.544, 10.022], [6.946, 0.243, 7.068], [1.282, 1.081, 11.561], [9.124, 7.414, 23.391], [2.12, 0.916, 21.822], [7.369, 3.32, 23.818], [7.373, -0.494, 22.303], [9.119, 0.919, 21.819], [3.871, -0.494, 22.306], [4.06, 3.631, 18.55], [2.728, 2.242, 17.711], [2.121, 6.164, 21.806], [0.372, 8.558, 23.823], [7.362, 0.036, 20.076], [7.375, 8.563, 23.824], [9.123, 3.637, 22.003], [5.623, 7.415, 23.395], [5.621, 8.891, 22.014], [0.374, 4.752, 22.286], [5.669, 2.331, 18.322], [0.252, 8.307, 16.383], [3.869, 8.562, 23.828], [0.289, 7.488, 19.928], [9.127, 6.165, 21.803], [2.123, 2.17, 23.404], [5.622, 2.173, 23.399], [7.37, 0.877, 23.775], [2.206, 1.081, 19.529], [9.121, 2.171, 23.401], [9.124, 8.891, 22.007], [8.836, 6.488, 15.21], [3.742, 8.77, 18.244], [4.997, 6.197, 16.471], [3.874, 0.875, 23.779], [5.56, -0.541, 18.211], [5.78, 6.298, 19.683], [0.372, -0.495, 22.301], [9.287, 1.018, 19.73], [0.221, 4.959, 20.182], [0.372, 6.116, 23.762], [9.06, 6.367, 19.717], [0.373, 3.314, 23.819], [1.869, 3.854, 16.332], [0.856, 5.539, 15.724], [2.001, 7.547, 18.201], [5.622, 3.638, 21.998], [7.375, 6.122, 23.757], [5.618, 0.917, 21.819], [2.124, 3.635, 22.005], [2.066, 6.191, 19.667], [7.373, 4.755, 22.284], [3.798, 4.518, 16.413], [3.874, 3.319, 23.82], [7.427, 5.125, 20.169], [2.122, 7.413, 23.394], [0.439, -0.268, 20.102], [7.387, 8.964, 18.542], [0.368, 0.872, 23.776], [3.932, 4.968, 20.146], [5.583, 5.01, 18.117], [7.367, 7.733, 20.076], [5.624, 6.168, 21.805], [1.987, 4.622, 18.394], [8.708, 2.753, 18.952], [0.543, 2.213, 19.673], [9.125, -0.262, 18.185], [1.878, 2.492, 14.931], [3.876, 6.121, 23.757], [8.999, 7.714, 18.057], [5.439, 0.916, 19.671], [2.122, 8.889, 22.01], [3.812, 2.221, 20.047], [3.794, -0.324, 20.071], [3.873, 4.754, 22.284], [0.385, 8.854, 18.418], [9.492, 5.308, 17.968], [-0.525, 6.614, 16.512], [2.036, 7.896, 14.794], [7.141, 8.184, 14.861], [-0.061, 1.09, 15.518], [3.648, 1.062, 15.716], [5.959, 6.18, 14.864], [3.914, 7.896, 16.416], [7.366, 3.382, 16.925], [9.697, 4.551, 14.051], [6.89, 3.988, 12.586], [-0.195, 3.683, 18.686], [6.118, 7.438, 17.844], [3.997, 7.405, 19.655], [0.085, 3.073, 16.996]]}, "run_times": ["melt and quench of 2 cells with the learned potential PET-MAD, 64 runs (159 atoms): 1,997 to 5,311 s each on 4 vCPUs (AMD EPYC, Intel Xeon).", "r²SCAN relaxation, 125 runs (159 atoms): 112 to 1,273 s each on 16 vCPUs (AMD EPYC, Intel Xeon).", "HSE06 single point, 4 runs (159 atoms): 459 to 720 s each on 16 vCPUs (AMD EPYC)."]}